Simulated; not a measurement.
{"property": "core-level binding energies and their shifts (XPS)", "surface": "bare TiN(100)", "species": "H (hydrogen atom), adsorbed whole. It is bonded to 1 Ti of the surface.", "structure_from": "r²SCAN+rVV10 in our DFT code relaxed it, after a search with a learned potential. It's the lowest structure found in which the adsorbate stays whole, and its reactions, which may lead lower, weren't searched for. In that functional it lies at -2.25 eV from the clean slab and the free adsorbate.", "series": ["Core levels after adsorption of single atoms on bare TiN(100), changing the element", "Core levels after adsorption of H on the bare (100) faces of cubic nitrides and carbides, changing the compound", "Core levels after adsorption of H on the metals, nitrides and oxides that meet in selective deposition, changing the surface"], "slab": "The slab was cut from the bulk crystal, with 4 atomic layers. The lowest 2 are held at the bulk's places. Here its cell has 52 Ti, 52 N and H in all, on 1.16 nm², which makes 0.86 of the added species per nm².", "definition": "A binding energy is the energy that takes one electron out of that atom's core shell, with the other electrons relaxed and the nuclei held, as in the main line of an X-ray photoelectron spectrum (XPS). It counts from the Fermi level. For a shift from a gas, the clean face's work function is added. A shift is this line less the other, so that a positive one is a higher binding energy. Its initial-state part is the change in the depth of the shell's Kohn–Sham level without a hole, and its final-state part is the rest, which is negative where the hole is better screened. Satellites, multiplets and vibrations are left out.", "method": "Plane-wave PAW DFT in VASP 6.6.1, in r²SCAN, RPBE and PBEsol, all on that one structure, with a cutoff of 450 eV, real-space projectors, Gaussian smearing of 0.15 eV, a Γ-centred 3×3 mesh, and the Coulomb kernel cut off across the vacuum. The PAW files are Ti_sv, N_GW and H. Each energy is the difference of two self-consistent total energies, with and without the hole (ΔSCF). The hole is spherical and has no spin, and the rest of the core is frozen. The runs have no spin. The electron goes to the Fermi level. Our own classical correction, for a charge and its mirror image with the calculated dipole, takes out the repulsion of the hole's periodic images. Charges are Bader's, from critic2, and count the hole's own. They're only a rough guide to a shift, since a hole makes its atom's basin swell, and the border between two atoms of one element moves easily. So a species' gain of Bader electrons overstates what the hole draws from the slab, most of all where its atom is bonded to the surface. A bond here is a distance within about 0.4 Å of the sum of two covalent radii.", "scale": "The calculation gives only differences, so each functional is made to match one measured line of each element, which no shift depends on: Ti 2p3/2 at 453.8 eV from the Fermi level in titanium (as given by the X-Ray Data Booklet); N 1s at 405.52 eV in NH3 gas (as given by Jana and Herbert, 2023).", "known_errors": "Our lab check was on faces of metals, clean and with atoms or small molecules. r²SCAN missed 19 measured shifts of the substrate's own top atoms by 0.07 eV on average, or 20% of their mean size (RPBE by 0.06 eV and PBEsol by 0.06 eV), and by 0.1 at most, and had the right sign in 15 of the 15 of 0.2 eV or more. It missed 34 binding energies by 0.20 eV on average, or 0.05% (RPBE by 0.26 eV and PBEsol by 0.27 eV), and by 0.7 at most. In a change of those from one species or surface to another it missed by 0.29 eV, or 23% of the changes' mean size. That met our own marks. It had no case like this one, with such a species on this sort of substrate, so these values' errors may be larger. The scale of Ti is set in a metallic crystal, and carries over to other materials less well. On such scales r²SCAN's binding energies of gases were off from measurements by -0.1 to +0.1 eV for Sn, -1.2 to -0.3 eV for Ti, -1.1 to -0.3 eV for Cr, +0.3 to +0.4 eV for Fe and +0.2 to +0.9 eV for Co (at most 0.3%), and no other element was tested. A distance between such a line and another element's has that error too, and shifts between like compounds should be surer. On the molecules by which we chose the PAW files, r²SCAN's shifts differed on average from those of all-electron PySCF, whose whole core relaxes, by 0.09 eV for Ti (3%; 3 molecules; 0.10 eV in the final-state part alone) and 0.04 eV for N (1%; 8 molecules; 0.02 eV in the final-state part alone). In tests on Al, Cu or Ru, a line moved by 0.02 eV on average and 0.07 at most with the holes twice as far apart, at the same coverage (6 holes, in PBEsol); by 0.01 eV on average and 0.02 at most with a finer k-mesh (6 holes, in PBEsol); by 0.04 eV on average and 0.14 at most with a cutoff of 600 eV and exact projectors (6 holes, in r²SCAN). At the top of a tall species the holes' distance moved one by 0.11 eV. No thicker slab of a metal was tested. No shift of a surface species from a free molecule was checked against measurements, and such a one also has the error of the face's vacuum level. The lines are for this coverage, and include the field of the species in the other cells. In three PBEsol tests outside metals, a quarter of the coverage moved a line by 0.14 to 0.37 eV, or 14 to 27% of the species' change to the vacuum level. A line also depends on its structure: bonds 0.02 Å shorter moved one molecule's Hf 4f by 0.22 eV.", "substrate": {"about": "Its own lines are of a hole in a supercell of 128 atoms of the bulk crystal, at the slab's calculated lattice. The scales' crystals have lattices of their own, so even a pure metal's line can differ a little from the one that sets its scale.", "binding_energy_eV": {"Ti 2p3/2": {"r²SCAN": 454.73, "RPBE": 454.75, "PBEsol": 454.76}, "N 1s": {"r²SCAN": 397.22, "RPBE": 397.22, "PBEsol": 397.43}}, "clean_face's_work_function_eV": {"r²SCAN": 2.71, "RPBE": 2.63, "PBEsol": 2.91}, "work_function_with_the_species_in_r²SCAN_eV": 3.21}, "lines": [{"line": "Ti 2p3/2", "atom": "Ti1", "which_is": "surface Ti bonded to H and 5 N", "atoms_like_it_with_itself": 1, "bond_lengths_ang": {"H": [1.76], "N": [2.13, 2.13, 2.13, 2.13, 2.22]}, "height_over_the_clean_face's_outermost_heavy_atom_ang": 0.1, "binding_energy_eV": {"r²SCAN": 455.01, "RPBE": 454.94, "PBEsol": 454.88}, "shifts": [{"from": "the substrate's own line", "eV": {"r²SCAN": 0.28, "RPBE": 0.18, "PBEsol": 0.13}, "initial-state_part_in_r²SCAN_eV": 0.22, "final-state_part_in_r²SCAN_eV": 0.06}], "in_r²SCAN": {"bader_charge_without_and_with_the_hole_e": [1.88, 1.5], "correction_for_the_hole's_images_already_included_eV": 0.0}}], "agreement_of_the_functionals": {"shifts_whose_sign_they_agree_on": 1, "shifts_whose_sign_they_disagree_on": 0, "their_mean_span": "0.15 eV, or 54% of the shifts' mean size"}, "clean_face's_top_atoms'_binding_energies_in_r²SCAN_eV": ["Ti bonded to 5 N, 0.2 Å deep: 454.80", "Ti bonded to 6 N, 2.2 Å deep: 454.55"], "structure": {"about": "In Å, with z along the outward normal. The atoms with lines are numbered, and the rest of the species and the slab's nearest atoms follow.", "cell_ang": [[10.77, 0.0, 0.0], [0.0, 10.77, 0.0], [0.0, 0.0, 19.0]], "atoms": ["Ti1 0.00 0.00 0.00", "H 0.00 0.00 1.76", "N 2.08 0.42 -0.10", "N -2.08 -0.42 -0.10", "N -0.42 2.08 -0.10", "N 0.42 -2.08 -0.10", "N 0.00 0.00 -2.22", "Ti 1.65 2.48 -0.22", "Ti 2.48 -1.65 -0.22", "Ti -2.48 1.66 -0.22", "Ti -1.65 -2.48 -0.22", "Ti -2.04 -0.41 -2.23", "Ti -0.41 2.04 -2.23", "Ti 0.41 -2.04 -2.23", "Ti 2.04 0.41 -2.23"]}, "run_times": ["the ground state of a slab in VASP, in PBEsol and then RPBE and then r²SCAN (105 atoms): 2,292 s on 16 vCPUs (AMD EPYC).", "a core hole of a slab in VASP, in PBEsol and then RPBE and then r²SCAN (105 atoms): 2,134 s on 16 vCPUs (AMD EPYC)."]}